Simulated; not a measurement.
{"film": "NiAl", "face": "NiAl(100)", "precursor": "Ni(tmeda)Cl2", "co_reactants": ["AlH(CH3)2"], "abbreviations": {"tmeda": "tetramethylethylenediamine, C6H16N2"}, "about": "A calculated cycle of thermal atomic layer deposition (ALD), in growth on one face of the film itself, so it says nothing of nucleation on another material. Its values are calculated, and use a measurement only where they say so. The precursor and the process may never have been tried, and volatility wasn't calculated. * marks an adsorbed species, (g) a gas and (s) a solid. Formulas show which atoms are joined, and no multiple bonds.", "caveat": "In rev-vdW-DF2's tests of this slab with Cl, CO and an adatom, a finer k-mesh than the energies' moved an energy of adsorption by up to 0.02 eV (1.4%), a wider cell (where the site was the same) by 0.007 eV (0.4%), and more held layers by 0.03 eV (1.9%), where the percentages are of those energies' mean size.", "series": ["Thermal ALD on NiAl(100) with AlH(CH3)2, in which the metal's precursor changes", "Thermal ALD on NiAl(100) from Ni(tmeda)Cl2, in which the co-reactant changes", "Thermal ALD from Ni(tmeda)Cl2 and AlH(CH3)2, in which the film or its face changes"], "conditions": "Ni(tmeda)Cl2 at 10 Pa for 2 s, then AlH(CH3)2 at 100 Pa for 10 s, each followed by 5 s in vacuum. Single AlH(CH3)2 units are in equilibrium with larger molecules, which are taken to land as such units with no barrier.", "method": {"slab": "The slab was cut from the crystal at rev-vdW-DF2's lattice (a = 2.881 Å), and is 8.6 Å thick, with its lowest 57% of atoms held and Al outermost. In rev-vdW-DF2 its surface energy is 26% above that of the lowest face that was tried, (110), at chemical potentials midway between those of the film's equilibria with its two neighbouring solids.", "dft": "Plane-wave PAW DFT in our DFT code. Each adsorbed fragment and each step was calculated alone on a slab about 11 to 14 Å wide. Learned potentials proposed poses and paths, and rev-vdW-DF2 gave the structures and the adsorbates' harmonic vibrations. r²SCAN+rVV10, optB88-vdW and RPBE are single points on those. optB88-vdW is close kin to rev-vdW-DF2, so their agreement shows little. RPBE has no dispersion, and can leave a molecule unbound on those structures, which acts as a false barrier to its landing, so its kinetics means little for bulky precursors.", "network": "The steps were listed by rule: the loss of each ligand, the scissions of small fragments, chosen transfers of H and of ligands, and the ways to volatile products. A step outside that list may be faster. A metal complex or silane that any of our cycles doses is taken only in the pose in which it lands, even where a step makes it on the face. Some have a form that is lower by 0.2 to about 2 eV, so such a step can be far too slow. A larger ligand breaks down only by the one or two routes that a rough search with the learned potential PET-MAD found easiest, and takes H in one order. That choice matters: for one Ru precursor, adding other cycles' carbon fragments cut the growth 7 to 600 times, and the precursor's own deposition thousands of times. The co-reactant by itself runs on all this cycle's steps, which depend on the precursor's ligands, so its own deposit, and whether growth counts as self-limited, can differ greatly between cycles on one face.", "rates": "Harmonic transition-state theory, on the adsorbates' own modes less a saddle's lowest, with those under 50 cm⁻¹ raised to that, and ideal gases with their full entropy. There's no tunnelling, and equivalent paths count once. Diffusion and a molecule's landing in its adsorbed state are assumed to have no barrier. An atom joins or leaves a solid, with no barrier, as a bare adatom. On a flat face a lone one usually lies well above the solid, so the last ligand may leave more easily at a real step or island. A metal atom can also do so with one of the face's O, as at a kink, and in a further run with one halogen. Either can give etching, which may or may not be real. Where DFT's layers of a compound film's own elements, or of Al or Zn, gather into islands, atoms also pass straight between those and the solids, which can speed etching as well as growth, though a step's values are a lone adatom's. Other atoms first have to leave theirs.", "simulation": "Our own mean-field rate equations, with 15 sites a nm² and nothing fitted to measurements, ran from the clean face for up to 100 cycles. Residues can go on building up for thousands, so even a growth that isn't marked as still changing may later fall, or stop. By-products never return, one with a metal, Si or B but no C or H leaves no faster than its vapour pressure in that functional allows (where it isn't also a reactant, and the calculated solids and 100 Pa of O2 can make it up; RPBE's is often many powers of ten above the others', and can give false etching), and the face keeps its structure. In a cycle, residues stay on top and block the face, and a solid that their chemical potentials favour is only noted. The precursor was also run by itself, on the steps that all its cycles on this face share, and once more with its metal's carbides, nitrides, oxides and phosphides free to grow and one atomic layer of the film within reach. Any carbon of its own can also become graphite, with no barrier, in a third such run, and in no other. In those three its own O, and its N except on a nitride, are crowded as its other fragments are. No other solid has a surface of its own, so the model can miss the growth of an oxide that ends a real window. The cycles ended sooner only where they repeated exactly, or were very slow to integrate. Any others are marked as still changing if their deposit varied by over 5% plus 0.005 atoms a nm² in the last 30, unless they swing. A swing's mean can depend on the time steps. The metal and each calculated compound of the film's two elements can grow, with no barrier to nucleation or to mixing, though a bare metal atom reaches a compound only through its pure solid, and one atomic layer of the earlier film can react in each cycle, or in the whole of a reactant's run by itself. Many windows rest on that depth. Bare foreign adatoms that are under 1e-20 a site name no solid, unless the face also holds islands of them, or bare carbon chains.", "crowding": "A fragment's binding weakens as in DFT's layers of it, or of one with the same two or more atoms other than H, and steeply beyond the densest, which a small cell can make too sharp for a large ligand. Any other, and NH3, is raised by the layer's spreading pressure times its van der Waals footprint, and if it's volatile by at most its binding. Any attraction in DFT's layers is left out, unless single atoms gather into islands. A gas with a calculated vapour pressure counts as volatile above 1e-4 Pa, a sharp switch that can itself start or stop the growth. Only this cycle's own layers lend their curves, so another cycle on this face may crowd the same fragment differently. A molecule that may lie on top of the layer takes almost no room, so one that evaporates slowly can pile up past a layer. A metal complex's saddle is raised as its reactants are, and any other by the mean of its two sides. There are no hydrogen bonds between unlike species, so NH3 and H2O are hindered too much. In 5678 of our rev-vdW-DF2 calculations of a fragment or a saddle in a layer of another, made after this rule was chosen, the mean rise was 0.52 eV, and 0.80 eV by this rule, whose mean error was 0.50 eV (77% of the rises' mean size). 40% of those layers were of O, CO, Cl or F, and 75% on pure metals. A full layer can jam, since a step's products need their whole size in it, which can give a false lack of growth. Growth can be very sensitive to those sizes: making one residue 7% smaller cut one cycle's a hundredfold, and giving fragments that differ only in H their own sizes, in place of one, moved some onsets by over 200 K, in several functionals alike. The model also assumes that H crowds only H, that bare metal atoms crowd only each other, that a co-reactant's own O, N, halogen, Si, B, Al or Zn species crowd only each other (but for O beside a halide or oxide precursor), and that all the rest crowd each other. In DFT's layers those groups do crowd each other. The assumption stands in for a real layer's defects and for reactions on top of it, so the groups' amounts can add up to more than a real face holds. One further run has a single group. Where a layer was calculated in two cells, and its lone fragment binds more strongly in the wider one than in the narrower, that gain is left out, as is any smaller repulsion."}, "checks_against_measurements": ["This model missed our pass mark against published processes (70% of each outcome right, and temperatures within 50 K, better than guessing their median and 75% in order). So did an earlier version, whose cases guided its changes. It ran at its own doses, on flat faces, and is fitted to no case, but wasn't built blind to any. Growth counted, self-limited or not, at any temperature that the paper tried, unless one foreign solid stayed favoured. The figures are rev-vdW-DF2's. Its new cases are too few for a pass. Of 6 processes that grew the metal, it grew it in 3, but all of those are just old cases with one more dose. In 6 that grew an oxide or a nitride, it grew no metal, but nothing else either. For 7 precursors, its temperatures of decomposition were a mean 219 K from the published ones (42% of the absolute temperature; +162 K with its sign), or 120 K (23%; +40 K) if their carbon can become graphite, against 85 K for guessing their median. Many of the published ones are only upper bounds, and one is disputed. On the old cases, which are no test of the changes, it grew the metal in 19 of the 24 that did (RPBE in 4, and rev-vdW-DF2 in 2 if every adsorbate crowds every other), and wrongly in 3 of the 11 that didn't. It was off by 78 K (16%; +58 K) in 18 lowest reported temperatures of growth, against 47 K for guessing, and by 267 K (50%; +255 K) in 8 of decomposition, or 126 K (24%; +37 K) with graphite, against 86 K. Temperatures outside 50 to 650 °C count as those ends, and without graphite 9 of the 15 precursors didn't decompose below 650 °C. Most of the processes that grew the metal burn the ligands of Ru, Rh or Ir, and none confirms the model's growth from a chloride, or of a silicide or an aluminide.", "The model also missed our pass mark on published processes for Co, Cu, Ni, Pt, W and four nitrides, with no silicide or aluminide among them. They were listed beforehand, but the model was then changed after runs on closely related cycles, and a few weren't calculated. In rev-vdW-DF2 it grew the metal in 13 of 15 that did (7 if every adsorbate crowds every other, and 4 in RPBE), though two of those were only a Cu precursor's own decomposition. The count stayed at 13 until more of nitrogen's steps were added, which made it 14, but that came after these results had been seen, so the gain is no test. It grew the metal in just 2 of 12 more that had been set aside as poorer tests. It grew a conducting nitride in 2 of 10 that did, and only from 450 °C. Of 28 that gave an oxide, another nitride or nothing, it wrongly grew the conductor in 11 (4 with that crowding), and nothing in 14. With O₂ or O₃ as the only co-reactant, all 12 processes of Co, Cu, Ni and W really gave oxides, but it gave the metal in 7. It was off by a mean 122 K (23% of the absolute temperature; +89 K with its sign) in 11 lowest reported temperatures of growth, most of all on the nitrides, against 79 K for guessing their median. In 11 temperatures of decomposition, many only bounds and none on Cu or Ni, it was off by 264 K (51%; +264 K), or 135 K (26%; +84 K) with graphite, against 66 K. Those figures count as 650 °C the 2 that didn't grow below that, and the 7 that didn't decompose (1 with graphite).", "Against the tabulated enthalpies of 26 whole reactions of 12 precursors (halides, carbonyls and RuO₄), for each molecule of precursor, the mean absolute error was 1.57 eV (47% of the mean size) in rev-vdW-DF2, 1.59 (47%) in r²SCAN+rVV10, 1.94 (57%) in optB88-vdW and 1.76 (52%) in RPBE. Every one was too far uphill in every method, so the methods' spread doesn't show this error. VASP repeated three of them in all but RPBE, and was a further 0.05 to 0.36 eV uphill (2% to 13% of the error). In rev-vdW-DF2, 93 differences between them of over 0.3 eV (5.1 on average) were 15% off, and 95% had the right sign. So rev-vdW-DF2 missed our pass mark (0.5 eV and 15%). For 3 that burn two precursors' ligands, the mean absolute error was 5.53 eV (8.9% of the mean size) in rev-vdW-DF2, 4.46 (7.1%) in r²SCAN+rVV10, 5.67 (9.1%) in optB88-vdW and 4.88 (7.8%) in RPBE. So rev-vdW-DF2 missed our pass mark (the same).", "Against 15 barriers of small molecules on Ru, Rh, Ir and NiAl, derived from measurements (three are those of functionals that match molecular beams, one of them RPBE), the mean absolute error was 0.41 eV (46% of the mean size) in rev-vdW-DF2, 0.50 (55%) in r²SCAN+rVV10, 0.35 (39%) in optB88-vdW and 0.16 (18%) in RPBE. On average rev-vdW-DF2 put the 7 from the gas 0.56 eV (77%) too low, the 5 splittings on the surface 0.29 eV (31%) too low and the 3 recombinations 0.28 eV (22%) too high. In rev-vdW-DF2, 29 differences between them of over 0.2 eV (0.87 on average) were 58% off, and 86% had the right sign. So rev-vdW-DF2 missed our pass mark (0.2 eV and 25%, with differences under 50% off and 85% right in sign). RPBE met it. Trends between faces are barely tested. No measured case had a halogen, a precursor or a large ligand, or was on Mo or a silicide.", "Against 9 binding energies of H, O and small molecules on Ru, Rh and Ir, derived from measurements, the mean absolute error was 0.33 eV (29% of the mean size) in rev-vdW-DF2, 0.49 (43%) in r²SCAN+rVV10, 0.33 (29%) in optB88-vdW and 0.29 (25%) in RPBE. In rev-vdW-DF2, all of them were too strong. RPBE's error is mostly that of NH₃ and two alkanes, which it binds too weakly or not at all. In rev-vdW-DF2, 7 differences between them of over 0.2 eV (0.61 on average) were 25% off, and 100% had the right sign. So rev-vdW-DF2 missed our pass mark (0.2 eV and 25%, with differences under 50% off and 85% right in sign). Trends between faces are barely tested. No measured case had a halogen, a precursor or a large ligand, or was on Mo or a compound."], "this_network": {"fragments": 94, "steps": {"with a saddle": 135, "with no saddle on their lowest proposed path": 5, "with an estimated top": 7, "dropped, since a fragment of theirs falls apart by itself": 3, "left out for want of a value": 1}, "layers": 17, "left_out": ["AlCl* + H* → Al* + HCl*"]}, "how_steps_are_given": "Each functional's list is the reaction energy and the barrier (electronic, in eV), and log10 of the rate constant per second at 200, 300 and 400 °C. All are for the bare face, and count from reactants that lie apart, so crowding changes them. A rate is the constant times each reactant's coverage, and a landing's is for one site at its dose's pressure. The bonds and the prefactor are rev-vdW-DF2's, and the prefactor goes with the electronic barrier at 300 °C. The lists of fastest steps rank only scissions, chosen transfers and desorption, and not additions or most other reverse steps, which may be faster.", "cycle": {"simulation": "rev-vdW-DF2's at 50 °C", "outcome": "growth, off the film's composition, with solid C favoured; the co-reactant by itself, from the clean face, goes on depositing its own metal", "its last cycle's balance for each Ni atom, to two figures, without traces but with side reactions, which an endless supply of gas can make huge": "Ni(tmeda)Cl2(g) + 6 [AlH(CH3)2]2(g) + 0.08 [AlH(CH3)2]3(g) + 130 AlH(CH3)2(g) → 0.013 Ni2Al3(s) + 0.97 NiAl3(s) + 44 Al(s) + 95 Al(CH3)3(g) + 2 Al(CH3)2Cl(g) + 0.95 tmeda(g) + 0.049 CH3N(CH3)CH2CHNCH3(g) + 72 H2(g)", "route": "One closed route along that cycle's net flows, for one unit of NiAl3. Others run beside it, so its net reaction needn't be the balance.", "net": {"reaction": "Ni(tmeda)Cl2(g) + 11 AlH(CH3)2(g) → NiAl3(s) + 6 Al(CH3)3(g) + 2 Al(CH3)2Cl(g) + tmeda(g) + 11/2 H2(g)", "electronic energy, and free energy at 200, 300 and 400 °C with each gas at 1 bar, in eV": {"rev-vdW-DF2": [-8.37, -8.89, -9.03, -9.16], "r²SCAN+rVV10": [-8.22, -8.73, -8.87, -9.01], "optB88-vdW": [-7.82, -8.33, -8.47, -8.61], "RPBE": [-8.11, -8.63, -8.77, -8.9]}, "agreement": "The functionals agree on the sign at 300 °C, where they differ by up to 0.56 eV, or 6% of its mean size.", "by_other_methods": {"about": "Enthalpy at 298 K, partly from measurement. The gases and the solid's free atoms are in each method, in Gaussians, with rev-vdW-DF2's vibrations. The atoms condense by their elements' measured enthalpies of sublimation (CRC Handbook, 2000), and a compound forms from its elements in rev-vdW-DF2. It has no spin–orbit coupling, whose lowering of a heavy atom would put deposition further downhill. No rate or simulation uses it. Against the tabulated enthalpies of 12 reductions of gaseous halides and oxides by H₂, the mean absolute error was 0.46 eV (20% of the mean size) in ωB97M-V, 0.55 (23%) in ωB97M(2) and 0.35 (15%) in CCSD(T). So ωB97M-V missed our pass mark (0.5 eV and 15%). On the 26 reactions by which the slabs' methods were checked, the mean absolute error was 0.72 eV (21% of the mean size) in ωB97M-V, 0.85 (25%) in ωB97M(2) and 0.32 (9.4%) in CCSD(T). On the 3 that burn ligands, the mean absolute error was 1.68 eV (2.7% of the mean size) in ωB97M-V, 1.68 (2.7%) in ωB97M(2) and 0.32 (2.1%) in CCSD(T) (on the 1 that gave a value). No scored case had Rh or Ir. The double hybrid ωB97M(2) can break down on Ni and Co complexes: it gives 4.0 eV for Ni(CO)4 → Ni + 4 CO, over twice CCSD(T)'s 1.9. No scored case had Co.", "enthalpy_at_25_°C_eV": {"CCSD(T)": -7.43, "ωB97M-V": -7.45, "ωB97M(2)": -7.18}}}, "doses": [{"dose": "Ni(tmeda)Cl2", "sum": "Ni(tmeda)Cl2(g) + 2 Al(CH3)* + 3 Al* + 2 CH3* → NiAl3(s) + 2 Al(CH3)2Cl(g) + tmeda(g)", "steps": [{"step": "Ni(tmeda)Cl2(g) → Ni(tmeda)Cl2*", "rev-vdW-DF2": [-5.21, 0.0, 3.7, 3.7, 3.6], "r²SCAN+rVV10": [-4.85, 0.0, 3.7, 3.7, 3.6], "optB88-vdW": [-5.31, 0.0, 3.7, 3.7, 3.6], "RPBE": [-3.3, 0.0, 3.7, 3.7, 3.6]}, {"step": "Ni(tmeda)Cl2* → Ni(tmeda)Cl* + Cl*", "rev-vdW-DF2": [-0.32, 0.1, 11.6, 11.7, 11.9], "r²SCAN+rVV10": [-0.29, 0.16, 10.9, 11.2, 11.4], "optB88-vdW": [-0.3, 0.09, 11.6, 11.8, 11.9], "RPBE": [-0.42, 0.08, 11.8, 11.9, 12.0], "bonds_at_the_saddle": "Ni–Cl 3.23 Å", "log10_prefactor": 12.6}, {"step": "Ni(tmeda)Cl* → Ni(tmeda)* + Cl*", "rev-vdW-DF2": [-0.1, 0.17, 10.8, 11.1, 11.3], "r²SCAN+rVV10": [-0.02, 0.23, 10.1, 10.5, 10.8], "optB88-vdW": [-0.11, 0.16, 10.9, 11.2, 11.4], "RPBE": [-0.14, 0.16, 10.9, 11.2, 11.4], "bonds_at_the_saddle": "Ni–Cl 3.17 Å", "log10_prefactor": 12.6}, {"step": "Ni(tmeda)* → Ni* + tmeda*", "rev-vdW-DF2": [0.25, 0.81, 5.4, 6.8, 7.9], "r²SCAN+rVV10": [0.38, 0.92, 4.2, 5.9, 7.0], "optB88-vdW": [0.23, 0.78, 5.8, 7.2, 8.1], "RPBE": [0.28, 0.65, 7.1, 8.2, 9.1], "bonds_at_the_saddle": "Ni–N 2.91 Å", "log10_prefactor": 14.0}, {"step": "tmeda* → tmeda(g)", "rev-vdW-DF2": [1.74, 1.74, 1.8, 4.9, 7.0], "r²SCAN+rVV10": [1.89, 1.89, 0.3, 3.6, 5.9], "optB88-vdW": [1.83, 1.83, 1.0, 4.1, 6.3], "RPBE": [0.17, 0.17, 13.0, 13.1, 13.1], "log10_prefactor": 20.2}, {"step": "Al(CH3)* + Cl* → Al(CH3)Cl*", "times": "2", "rev-vdW-DF2": [0.55, 0.65, 5.8, 7.0, 7.8], "r²SCAN+rVV10": [0.61, 0.77, 4.5, 5.9, 7.0], "optB88-vdW": [0.54, 0.63, 6.0, 7.2, 8.0], "RPBE": [0.64, 0.72, 5.0, 6.3, 7.3], "bonds_at_the_saddle": "Al–Cl 2.99 Å", "log10_prefactor": 12.7}, {"step": "Al(CH3)Cl* + CH3* → Al(CH3)2Cl*", "times": "2", "rev-vdW-DF2": [0.46, 0.46, 6.7, 7.5, 8.1], "r²SCAN+rVV10": [0.4, 0.42, 7.2, 7.9, 8.4], "optB88-vdW": [0.49, 0.49, 6.5, 7.4, 8.0], "RPBE": [0.6, 0.6, 5.3, 6.3, 7.1], "bonds_at_the_saddle": "Al–C 2.42 Å", "log10_prefactor": 11.6}, {"step": "Al(CH3)2Cl* → Al(CH3)2Cl(g)", "times": "2", "rev-vdW-DF2": [1.97, 1.97, -2.6, 0.9, 3.4], "r²SCAN+rVV10": [2.16, 2.16, -4.6, -0.7, 2.0], "optB88-vdW": [2.01, 2.01, -3.0, 0.6, 3.1], "RPBE": [1.07, 1.07, 7.0, 8.8, 10.1], "log10_prefactor": 18.2}, {"step": "Ni* → Ni(s)", "reaction_energy_eV": {"rev-vdW-DF2": 0.21, "r²SCAN+rVV10": -0.05, "optB88-vdW": 0.28, "RPBE": 0.38}}, {"step": "1/3 Ni(s) + Al* → 1/3 NiAl3(s)", "times": "3", "reaction_energy_eV": {"rev-vdW-DF2": -0.03, "r²SCAN+rVV10": -0.04, "optB88-vdW": 0.03, "RPBE": -0.04}}]}, {"dose": "AlH(CH3)2", "sum": "11 AlH(CH3)2(g) → 6 Al(CH3)3(g) + 2 Al(CH3)* + 3 Al* + 11/2 H2(g) + 2 CH3*", "steps": [{"step": "AlH(CH3)2(g) → AlH(CH3)2*", "times": "11", "rev-vdW-DF2": [-2.17, 0.0, 3.7, 4.8, 4.9], "r²SCAN+rVV10": [-2.44, 0.0, 2.7, 4.1, 4.8], "optB88-vdW": [-2.15, 0.0, 3.6, 4.7, 4.9], "RPBE": [-1.47, 0.0, 4.6, 5.0, 4.9]}, {"step": "AlH(CH3)2* → AlH(CH3)* + CH3*", "times": "11", "rev-vdW-DF2": [-0.66, 0.0, 12.6, 12.6, 12.6], "r²SCAN+rVV10": [-0.63, 0.02, 12.4, 12.4, 12.4], "optB88-vdW": [-0.71, 0.0, 12.7, 12.7, 12.7], "RPBE": [-0.81, 0.0, 12.7, 12.7, 12.6], "bonds_at_the_saddle": "Al–C 2.36 Å", "log10_prefactor": 12.6}, {"step": "AlH(CH3)* → Al(CH3)* + H*", "times": "8", "rev-vdW-DF2": [-0.27, 0.37, 9.7, 10.3, 10.8], "r²SCAN+rVV10": [-0.23, 0.46, 8.7, 9.5, 10.1], "optB88-vdW": [-0.31, 0.37, 9.7, 10.4, 10.8], "RPBE": [-0.34, 0.35, 9.9, 10.5, 10.9], "bonds_at_the_saddle": "Al–H 2.79 Å", "log10_prefactor": 13.6}, {"step": "Al(CH3)* + CH3* → Al(CH3)2*", "times": "6", "rev-vdW-DF2": [0.82, 0.88, 2.4, 4.0, 5.1], "r²SCAN+rVV10": [0.79, 0.94, 1.7, 3.4, 4.7], "optB88-vdW": [0.89, 0.9, 2.2, 3.8, 5.0], "RPBE": [0.97, 1.04, 0.7, 2.6, 3.9], "bonds_at_the_saddle": "Al–C 2.98 Å", "log10_prefactor": 11.7}, {"step": "Al(CH3)2* + CH3* → Al(CH3)3*, with no saddle by assumption", "times": "6", "note": "Many starts of Al(CH3)3* fell apart as they relaxed on the learned potential PET-MAD, so the simulation lets it split and rejoin with no saddle, beside any path that has one. DFT didn't test that.", "reaction_energy_eV": {"rev-vdW-DF2": 0.74, "r²SCAN+rVV10": 0.69, "optB88-vdW": 0.77, "RPBE": 0.96}}, {"step": "Al(CH3)3* → Al(CH3)3(g)", "times": "6", "rev-vdW-DF2": [1.49, 1.49, 3.5, 6.1, 7.9], "r²SCAN+rVV10": [1.74, 1.74, 0.9, 3.9, 6.0], "optB88-vdW": [1.47, 1.47, 3.7, 6.2, 8.0], "RPBE": [0.5, 0.5, 13.0, 13.1, 13.1], "log10_prefactor": 19.2}, {"step": "AlH(CH3)* + H* → AlH2(CH3)*", "times": "3", "rev-vdW-DF2": [0.14, 0.52, 7.7, 8.6, 9.3], "r²SCAN+rVV10": [0.11, 0.58, 7.0, 8.1, 8.8], "optB88-vdW": [0.16, 0.54, 7.5, 8.4, 9.1], "RPBE": [0.2, 0.56, 7.2, 8.2, 8.9], "bonds_at_the_saddle": "Al–H 3.11 Å", "log10_prefactor": 13.2}, {"step": "AlH2(CH3)* → AlH2* + CH3*", "times": "3", "note": "Its lowest proposed path had no saddle. Any further barrier is the height of a pose on that path over the lowest one.", "rev-vdW-DF2": [-0.07, 0.62, 6.1, 7.3, 8.2], "r²SCAN+rVV10": [-0.02, 0.65, 5.8, 7.0, 7.9], "optB88-vdW": [-0.1, 0.64, 5.9, 7.2, 8.0], "RPBE": [-0.03, 0.77, 4.5, 6.0, 7.0], "log10_prefactor": 12.8}, {"step": "AlH2* → AlH* + H*", "times": "3", "rev-vdW-DF2": [-0.29, 0.29, 9.9, 10.4, 10.7], "r²SCAN+rVV10": [-0.25, 0.37, 9.1, 9.7, 10.2], "optB88-vdW": [-0.33, 0.31, 9.7, 10.2, 10.6], "RPBE": [-0.35, 0.41, 8.6, 9.3, 9.8], "bonds_at_the_saddle": "Al–H 2.90 Å", "log10_prefactor": 13.0}, {"step": "AlH* → Al* + H*", "times": "3", "rev-vdW-DF2": [-0.28, 0.42, 8.7, 9.4, 10.0], "r²SCAN+rVV10": [-0.34, 0.47, 8.2, 9.1, 9.7], "optB88-vdW": [-0.27, 0.46, 8.3, 9.1, 9.7], "RPBE": [-0.15, 0.58, 7.0, 8.1, 8.8], "bonds_at_the_saddle": "Al–H 2.79 Å", "log10_prefactor": 13.2}, {"step": "2 H* → H2*", "times": "11/2", "rev-vdW-DF2": [1.0, 1.2, 0.7, 2.9, 4.5], "r²SCAN+rVV10": [1.13, 1.35, -0.9, 1.6, 3.4], "optB88-vdW": [1.07, 1.28, -0.2, 2.2, 3.9], "RPBE": [0.84, 1.16, 1.1, 3.3, 4.8], "bonds_at_the_saddle": "H–H 0.83 Å", "log10_prefactor": 13.5}, {"step": "H2* → H2(g)", "times": "11/2", "rev-vdW-DF2": [0.04, 0.04, 11.3, 11.2, 11.1], "r²SCAN+rVV10": [0.03, 0.03, 11.4, 11.3, 11.2], "optB88-vdW": [0.05, 0.05, 11.2, 11.1, 11.0], "RPBE": [0.0, 0.0, 11.7, 11.5, 11.4], "log10_prefactor": 11.5}]}]}, "competing_reactions": {"fastest_steps_of_each_reactant_and_ligand": {"Ni(tmeda)Cl2*": [{"step": "Ni(tmeda)Cl2* → Ni(tmeda)Cl* + Cl*", "values": "as above"}, {"step": "Ni(tmeda)Cl2* → NiCl2* + tmeda*", "note": "Its lowest proposed path had no saddle. Any further barrier is the height of a pose on that path over the lowest one.", "rev-vdW-DF2": [0.0, 0.34, 10.1, 10.8, 11.3], "r²SCAN+rVV10": [0.08, 0.41, 9.4, 10.2, 10.8], "optB88-vdW": [0.05, 0.31, 10.5, 11.1, 11.5], "RPBE": [-0.03, 0.23, 11.3, 11.8, 12.2], "log10_prefactor": 13.8}, {"step": "Ni(tmeda)Cl2* + Al(CH3)2* → Ni(tmeda)Cl* + Al(CH3)2Cl*", "note": "Its top isn't a converged saddle, but is held where a learned potential's was.", "rev-vdW-DF2": [-0.14, 0.21, 9.9, 10.2, 10.5], "r²SCAN+rVV10": [-0.07, 0.26, 9.3, 9.7, 10.1], "optB88-vdW": [-0.16, 0.19, 10.1, 10.4, 10.7], "RPBE": [-0.15, 0.44, 7.4, 8.2, 8.8], "log10_prefactor": 12.1}, {"step": "Ni(tmeda)Cl2* → Ni(tmeda)Cl2(g)", "rev-vdW-DF2": [5.21, 5.21, -37.2, -27.6, -21.0], "r²SCAN+rVV10": [4.85, 4.85, -33.4, -24.5, -18.3], "optB88-vdW": [5.31, 5.31, -38.3, -28.6, -21.8], "RPBE": [3.3, 3.3, -16.9, -10.9, -6.7], "log10_prefactor": 18.1}], "AlH(CH3)2*": [{"step": "AlH(CH3)2* → AlH(CH3)* + CH3*", "values": "as above"}, {"step": "AlH(CH3)2* → Al(CH3)2* + H*", "rev-vdW-DF2": [-0.11, 0.43, 9.4, 10.1, 10.6], "r²SCAN+rVV10": [-0.07, 0.52, 8.3, 9.2, 9.9], "optB88-vdW": [-0.13, 0.42, 9.4, 10.1, 10.6], "RPBE": [-0.17, 0.42, 9.4, 10.1, 10.6], "bonds_at_the_saddle": "Al–H 3.35 Å", "log10_prefactor": 13.8}, {"step": "Ni(tmeda)Cl2* + AlH(CH3)2* → Ni(tmeda)Cl* + AlH(CH3)2Cl*", "note": "Its top isn't a converged saddle, but is held where a learned potential's was.", "rev-vdW-DF2": [-0.16, 0.31, 8.9, 9.5, 9.9], "r²SCAN+rVV10": [-0.03, 0.35, 8.4, 9.1, 9.5], "optB88-vdW": [-0.18, 0.31, 8.9, 9.4, 9.8], "RPBE": [-0.17, 0.47, 7.2, 8.1, 8.7], "log10_prefactor": 12.2}, {"step": "AlH(CH3)2* → AlH(CH3)2(g)", "rev-vdW-DF2": [2.17, 2.17, -4.7, -0.8, 1.9], "r²SCAN+rVV10": [2.44, 2.44, -7.5, -3.2, -0.1], "optB88-vdW": [2.15, 2.15, -4.4, -0.6, 2.1], "RPBE": [1.47, 1.47, 2.8, 5.3, 7.1], "log10_prefactor": 18.3}], "tmeda*": [{"step": "tmeda* → tmeda(g)", "values": "as above"}, {"step": "tmeda* → CH3N(CH2)CH2CH2N(CH3)CH3* + H*", "rev-vdW-DF2": [-0.66, 1.21, 2.1, 4.0, 5.4], "r²SCAN+rVV10": [-0.7, 1.26, 1.6, 3.5, 5.0], "optB88-vdW": [-0.74, 1.25, 1.7, 3.7, 5.0], "RPBE": [-0.55, 1.35, 0.7, 2.8, 4.4], "bonds_at_the_saddle": "C–H 1.50 Å", "log10_prefactor": 14.7}, {"step": "tmeda* → CH3N(CH3)CH2CHN(CH3)CH3* + H*", "rev-vdW-DF2": [-0.69, 1.23, 1.5, 3.5, 4.9], "r²SCAN+rVV10": [-0.77, 1.24, 1.3, 3.4, 4.8], "optB88-vdW": [-0.73, 1.3, 0.7, 2.8, 4.3], "RPBE": [-0.51, 1.4, -0.3, 2.0, 3.6], "bonds_at_the_saddle": "C–H 1.52 Å", "log10_prefactor": 14.3}], "CH3*": [{"step": "CH3* → CH2* + H*", "rev-vdW-DF2": [-0.2, 1.3, -0.3, 1.8, 3.4], "r²SCAN+rVV10": [-0.18, 1.35, -0.9, 1.4, 2.9], "optB88-vdW": [-0.26, 1.34, -0.7, 1.5, 3.0], "RPBE": [-0.08, 1.41, -1.5, 0.8, 2.5], "bonds_at_the_saddle": "C–H 1.59 Å", "log10_prefactor": 13.2}, {"step": "CH3* → CH3(g)", "rev-vdW-DF2": [2.71, 2.71, -12.1, -7.3, -4.0], "r²SCAN+rVV10": [2.61, 2.61, -11.1, -6.5, -3.3], "optB88-vdW": [2.72, 2.72, -12.2, -7.4, -4.1], "RPBE": [2.31, 2.31, -7.9, -3.9, -1.0], "log10_prefactor": 16.5}]}, "the_precursor_alone": {"about": "One dose and purge of the precursor on the clean face at 400 °C, in rev-vdW-DF2's simulation.", "gases_given_off_less_taken_up_per_nm2": {"HCl(g)": 28, "Ni(tmeda)Cl2(g)": -23, "tmeda(g)": 15, "CH3N(CH3)CH2CHNCH3(g)": 7.4, "H2(g)": 3.1, "AlCl3(g)": 3.1, "CH3N(CH3)CH2CH2NCH2(g)": 0.76}, "left_on_each_nm2": {"Ni*": 12, "C*": 8.1, "AlCl3*": 3.0, "Cl*": 0.87}, "one_of_its_routes": "Ni(tmeda)Cl2(g) → Ni(s) + 1/2 tmeda(g) + 1/2 CH3N(CH3)CH2CHNCH3(g) + 2 HCl(g) + 1/2 C*", "steps": [{"step": "Ni(tmeda)Cl2(g) → Ni(tmeda)Cl2*", "values": "as above"}, {"step": "Ni(tmeda)Cl2* → Ni(CH3N(CH2)CH2CH2N(CH3)CH3)Cl2* + H*", "times": "1/2", "rev-vdW-DF2": [-0.83, 1.05, 3.6, 5.2, 6.3], "r²SCAN+rVV10": [-0.92, 1.05, 3.5, 5.1, 6.3], "optB88-vdW": [-0.9, 1.11, 2.9, 4.6, 5.9], "RPBE": [-0.69, 1.22, 1.7, 3.6, 5.0], "bonds_at_the_saddle": "C–H 1.48 Å", "log10_prefactor": 14.4}, {"step": "Ni(CH3N(CH2)CH2CH2N(CH3)CH3)Cl2* → NiCl2* + CH3N(CH2)CH2CH2N(CH3)CH3*", "times": "1/2", "rev-vdW-DF2": [0.18, 0.82, 6.8, 8.2, 9.2], "r²SCAN+rVV10": [0.29, 0.93, 5.6, 7.3, 8.4], "optB88-vdW": [0.2, 0.83, 6.7, 8.1, 9.2], "RPBE": [0.11, 0.51, 10.0, 10.9, 11.5], "bonds_at_the_saddle": "Ni–N 3.78 Å", "log10_prefactor": 15.4}, {"step": "Ni(tmeda)Cl2* → NiCl2* + tmeda*", "times": "1/2", "values": "as above"}, {"step": "CH3N(CH2)CH2CH2N(CH3)CH3* → CH3N(CH3)CH2CH2NCH3* + CH2*", "times": "1/2", "rev-vdW-DF2": [-1.1, 1.0, 4.3, 6.0, 7.2], "r²SCAN+rVV10": [-1.17, 0.94, 5.0, 6.6, 7.7], "optB88-vdW": [-1.16, 0.91, 5.2, 6.8, 7.9], "RPBE": [-1.16, 0.97, 4.7, 6.4, 7.5], "bonds_at_the_saddle": "C–N 2.42 Å", "log10_prefactor": 14.8}, {"step": "tmeda* → tmeda(g)", "times": "1/2", "values": "as above"}, {"step": "CH3N(CH3)CH2CH2NCH3* → CH3N(CH3)CH2CHNCH3* + H*", "times": "1/2", "rev-vdW-DF2": [-0.66, 0.88, 5.7, 7.0, 8.0], "r²SCAN+rVV10": [-0.72, 0.95, 4.9, 6.4, 7.4], "optB88-vdW": [-0.74, 0.86, 5.8, 7.2, 8.1], "RPBE": [-0.53, 0.89, 5.5, 6.9, 7.9], "bonds_at_the_saddle": "C–H 1.79 Å", "log10_prefactor": 14.8}, {"step": "CH3N(CH3)CH2CHNCH3* → CH3N(CH3)CH2CHNCH3(g)", "times": "1/2", "rev-vdW-DF2": [3.45, 3.45, -15.4, -9.2, -4.8], "r²SCAN+rVV10": [3.74, 3.74, -18.5, -11.7, -7.0], "optB88-vdW": [3.56, 3.56, -16.5, -10.1, -5.6], "RPBE": [1.77, 1.77, 2.5, 5.6, 7.7], "log10_prefactor": 21.2}, {"step": "NiCl2* → NiCl* + Cl*", "rev-vdW-DF2": [-0.15, 0.16, 10.9, 11.2, 11.5], "r²SCAN+rVV10": [-0.08, 0.22, 10.3, 10.8, 11.0], "optB88-vdW": [-0.17, 0.16, 11.0, 11.3, 11.5], "RPBE": [-0.2, 0.15, 11.1, 11.3, 11.5], "bonds_at_the_saddle": "Ni–Cl 2.92 Å", "log10_prefactor": 12.7}, {"step": "NiCl* → Ni* + Cl*", "rev-vdW-DF2": [-0.03, 0.32, 9.2, 9.8, 10.2], "r²SCAN+rVV10": [0.07, 0.41, 8.3, 9.0, 9.5], "optB88-vdW": [-0.06, 0.31, 9.3, 9.9, 10.3], "RPBE": [-0.04, 0.34, 9.0, 9.6, 10.1], "bonds_at_the_saddle": "Ni–Cl 2.93 Å", "log10_prefactor": 12.6}, {"step": "CH2* → CH* + H*", "times": "1/2", "rev-vdW-DF2": [0.05, 1.64, -2.3, 0.5, 2.5], "r²SCAN+rVV10": [0.01, 1.76, -3.5, -0.5, 1.6], "optB88-vdW": [0.02, 1.67, -2.6, 0.3, 2.3], "RPBE": [0.07, 1.71, -3.0, -0.1, 2.0], "bonds_at_the_saddle": "C–H 1.61 Å", "log10_prefactor": 15.0}, {"step": "CH* → C* + H*", "times": "1/2", "rev-vdW-DF2": [-0.13, 1.45, -1.0, 1.5, 3.3], "r²SCAN+rVV10": [-0.22, 1.47, -1.2, 1.3, 3.1], "optB88-vdW": [-0.16, 1.49, -1.5, 1.1, 2.9], "RPBE": [0.04, 1.63, -3.0, -0.1, 1.9], "bonds_at_the_saddle": "C–H 1.73 Å", "log10_prefactor": 14.2}, {"step": "Cl* + H* → HCl(g)", "times": "2", "note": "No minimum was found for HCl*, whose pieces stand for it.", "rev-vdW-DF2": [2.56, 2.56, -11.8, -7.1, -3.9], "r²SCAN+rVV10": [2.76, 2.76, -13.9, -8.9, -5.4], "optB88-vdW": [2.67, 2.67, -13.0, -8.1, -4.7], "RPBE": [2.1, 2.1, -6.9, -3.1, -0.4], "log10_prefactor": 15.4}, {"step": "Ni* → Ni(s)", "values": "as above"}]}, "by_thermodynamics": {"about": "Each reactant's most favourable overall reaction by itself or with the film, whatever its rate, among the calculated solids and this network's gases, by rev-vdW-DF2's free energy at 300 °C.", "Ni(tmeda)Cl2": {"reaction": "49/6 NiAl(s) + Ni(tmeda)Cl2(g) → 11/6 Ni5Al3(s) + 2/3 AlCl3(s) + 2 AlN(s) + 2 C(s) + 4 CH4(g)", "electronic energy, and free energy at 200, 300 and 400 °C with each gas at 1 bar, in eV": {"rev-vdW-DF2": [-8.1, -10.18, -10.52, -10.87], "r²SCAN+rVV10": [-7.66, -9.73, -10.08, -10.42], "optB88-vdW": [-8.83, -10.91, -11.26, -11.6], "RPBE": [-7.1, -9.17, -9.52, -9.86]}, "agreement": "The functionals agree on the sign at 300 °C, where they differ by up to 1.74 eV, or 17% of its mean size."}, "AlH(CH3)2": {"reaction": "2 NiAl(s) + AlH(CH3)2(g) → Ni2Al3(s) + 1/4 C(s) + 7/4 CH4(g)", "electronic energy, and free energy at 200, 300 and 400 °C with each gas at 1 bar, in eV": {"rev-vdW-DF2": [-2.04, -1.97, -1.98, -1.99], "r²SCAN+rVV10": [-2.14, -2.07, -2.08, -2.09], "optB88-vdW": [-1.98, -1.91, -1.92, -1.93], "RPBE": [-1.93, -1.87, -1.88, -1.88]}, "agreement": "The functionals agree on the sign at 300 °C, where they differ by up to 0.20 eV, or 10% of its mean size."}}, "decomposition_in_the_gas": {"method": "Single points in Gaussian bases in our DFT code, on PBE0-D3(BJ) structures, for the single steps that a search with the learned potential OrbMol-v2 found likeliest. Saddles have transition-state theory's rates, and bonds that break without one a ceiling, from rejoining at every collision. The rates are for 10 Pa of the vapour in 100 Pa of N2, and are forward ones alone, so less is lost where the products rejoin. Surfaces, chains and routes of several steps aren't counted, and can be far faster. Against 5 measured rates of silanes' and aluminium alkyls' eliminations at high pressure, the rates were off by a mean factor of 18.1 in ωB97M-V, 19.8 in PBE0-D3(BJ) and 86.0 in r²SCAN-D4. As free-energy barriers, in ωB97M-V, 8 differences between them of over 0.2 eV (0.68 on average) were 29% off, and 100% had the right sign. So ωB97M-V missed our pass mark (tenfold, with differences under 50% off and 85% right in sign). No transition metal's rate was checked, nor the slowing at low pressure. These rates aren't in the simulation.", "Ni(tmeda)Cl2": {"fastest_at_400_°C": "Ni(tmeda)Cl2 → NiCl2 + tmeda", "doubts": ["Some of these results are doubtful; see the notes after them."], "log10 of a ceiling on the calculated channels' forward rate per second at 200, 300 and 400 °C": {"ωB97M-V": [-6.5, -2.2, 0.9], "PBE0-D3(BJ)": [-5.7, -1.5, 1.4], "r²SCAN-D4": [-5.7, -1.4, 1.5], "ωB97M(2)": [-7.6, -3.0, 0.1], "CCSD(T)": [-9.4, -4.5, -1.1]}, "notes_on_the_results": {"doubts": ["ωB97M-V's energy of Ni(tmeda)Cl2 → NiCl2 + tmeda is 26 kJ/mol below CCSD(T)'s 269 (both electronic), so the main value is unsure."]}}, "AlH(CH3)2": {"fastest_at_400_°C": "AlH(CH3)2 → AlH(CH3) + CH3", "log10 of a ceiling on the calculated channels' forward rate per second at 200, 300 and 400 °C": {"ωB97M-V": [-20.9, -14.0, -9.5], "PBE0-D3(BJ)": [-19.9, -12.5, -7.8], "r²SCAN-D4": [-18.8, -11.5, -6.9], "ωB97M(2)": [-21.1, -13.9, -9.3], "CCSD(T)": [-20.2, -13.2, -8.7]}, "notes_on_the_results": {"doubts": ["The splitting of Al2H2(CH3)4 or Al3H3(CH3)6 isn't counted as decomposition. In ωB97M-V, under 0.1% of the formula units in 10 Pa are single AlH(CH3)2 at 100 °C, and 99.9% at 400 °C. The total lacks their reactions with each other, and the oligomers' own channels."]}}}}, "simulated_growth": {"about": "Simulated every 25 °C. Growth is the metal's atoms a nm² in the last cycle, and counts from 0.15. It's unlimited, as in chemical vapour deposition, if it's over 30 or if a dose of the precursor by itself still deposits over a quarter as much after 200 to 1,900 s of it, on the shared steps, which lack any traps or routes that this cycle's add. That deposit may then still be changing, by tenfold or more. What one reactant deposits otherwise is named at about that share, and etching is a net loss of the metal. Such rates assume an endless supply of gas. Self-limited growth needn't be saturated, since the cycle may clear the residues that stop a reactant by itself. A window is where growth is self-limited, the metal's share of the deposit is within 9 at.% of the film's, the precursor doesn't go on depositing with its residues, and no foreign solid is named. One is named only if it's favoured at the end of every dose (in unlimited growth, of the precursor's), among the elements and the incomplete set of compounds, nearly all binary, that were calculated. The face also has to hold over one atom a nm² of each of its foreign elements, even if only in whole ligands, so a solid may be favoured within a window too. Of several, the one that gains most for each of its atoms is named, though another may be more stable. Wherever growth passed those tests as self-limited, up to five cycles were also run with the precursor's dose 100 times as long, and likewise with that of any co-reactant with Al or Zn. The precursor's part of a deposit is its metal, and that co-reactant's is all the rest. Unless that part was then under 4.5 atoms a nm², or under 7.5 times the usual growth, whole runs followed with the dose 10 and 100 times as long, and one that swings gives its mean. A rise from one length to the next is steep if each usual dose's length adds over 0.15 atoms a nm², and over a quarter of the usual growth. Growth doesn't count as self-limited where that part passes 45 atoms a nm² (80 for the precursor on a metal, with a co-reactant of Si or B, or with one of Al or Zn where the precursor alone deposits under 0.15) with or after a steep rise, even if it then levels off. Where the hundredfold dose gave under 45, but over 13.5 and over 22.5 times the usual growth, a dose 1,000 times as long was run too, which counts only if its own rise is steep. All those runs start from the clean face, which a longer dose can poison sooner, so a rise can be missed. The amounts are given up to 400 °C, and not for the further runs. All four functionals put every checked deposition from a halide, a carbonyl or RuO4 too far uphill, by about half of its enthalpy's mean size, so a lack of growth, or etching, may be false even where they agree.", "doubt": "Any metal from the precursor by itself grows at this compound face's rates, though it would soon cover the face, so such growth may be false. As the precursor lands, a ligand already lets go of much of its hold on the metal, so its binding includes that, and its first barriers aren't those of the whole molecule. Whether a search finds such a form is partly chance, and can make similar precursors' binding differ by over 2 eV. The precursor's carbon has no sink in the model's main runs, so any that stays shuts the face, and limits the growth by assumption. A lack of deposition by the precursor alone, or a window's upper end, is therefore no sign that it's stable. In the other limit, if its carbon can also become graphite with no barrier, which may be too easy, the precursor alone first goes on depositing at 350 °C in rev-vdW-DF2. Only bare C atoms and chains become graphite, so any other fragments can jam the face, and delay that by over 100 K. Each functional takes free Ni(tmeda)Cl2 at its own lowest spin, with 0 unpaired electrons in rev-vdW-DF2, but 2 in r²SCAN+rVV10 and 2 in RPBE. On the face they all began from rev-vdW-DF2's spin, so one that favours another may bind it too weakly, by up to several tenths of an eV. Near or below the simulated amounts of C*, DFT's layers rebuild the face or react, so their saturation is unsure, and a real face may go on reacting.", "rev-vdW-DF2": {"outcomes": {"50 °C": "growth, off the film's composition, with solid C favoured; the co-reactant by itself, from the clean face, goes on depositing its own metal", "75 to 150 °C": "the cycles deposit an excess of the co-reactant's metal, with solid C favoured; the co-reactant by itself, from the clean face, goes on depositing its own metal", "175 to 350 °C": "the cycles deposit an excess of the co-reactant's metal, off the film's composition, with solid C favoured; the co-reactant by itself, from the clean face, goes on depositing its own metal", "375 to 425 °C": "the cycles deposit an excess of the co-reactant's metal, with solid C favoured; the co-reactant by itself, from the clean face, goes on depositing its own metal", "450 to 500 °C": "the cycles deposit an excess of the co-reactant's metal, off the film's composition, with solid C favoured; the co-reactant by itself, from the clean face, goes on depositing its own metal", "525 to 600 °C": "the cycles deposit an excess of the co-reactant's metal, off the film's composition, with solid C favoured; a dose converts or removes nearly all of the main solid within reach, so the amounts may depend on that assumed depth; the co-reactant by itself, from the clean face, goes on depositing its own metal; the precursor by itself deposits more if its residues can form Ni3C (which is unstable to its elements at 300 °C, and so stands for an impure film)", "625 to 650 °C": "unlimited growth, off the film's composition, with solid C favoured; a dose converts or removes nearly all of the main solid within reach, so the amounts may depend on that assumed depth; the co-reactant by itself, from the clean face, goes on depositing its own metal; the precursor by itself deposits more if its residues can form Ni3C (which is unstable to its elements at 300 °C, and so stands for an impure film)"}, "°C": [100, 150, 200, 250, 300, 350, 400], "Ni in a cycle": [0.035, 0.0084, 1.0, 0.96, 0.08], "Al in a cycle": [68, 980, 53000, 220000, 560000, 840000, 1000000], "Ni from the precursor alone, with no sink for its carbon": [0, -0.018, 0.011, 0.011, 0, 0, 0], "Ni from the precursor alone, if its residues can form solids, and its carbon graphite, with no barrier": [0, -0.018, 0.011, 0.024, 0.074, 0.17, 8.1], "atoms from AlH(CH3)2 alone, in one dose after a long exposure of the clean face": [680, 8000, 54000, 220000, 560000, 840000, 1000000], "still_changing_in_the_last_cycle": "50 to 75 and 125 °C", "C left in broken ligands by its first dose": [7.3, 8.1, 7.2, 5.2, 2.5, 2.1, 8.2]}, "r²SCAN+rVV10": {"outcomes": {"50 °C": "no growth of NiAl, with solid Al4C3 favoured", "75 °C": "no growth of NiAl, with solid C favoured; the co-reactant by itself, from the clean face, goes on depositing its own metal", "100 to 275 °C": "the cycles deposit an excess of the co-reactant's metal, with solid C favoured; the co-reactant by itself, from the clean face, goes on depositing its own metal", "300 °C": "the cycles deposit an excess of the co-reactant's metal, with solid Al4C3 favoured; the co-reactant by itself, from the clean face, goes on depositing its own metal", "325 to 375 °C": "the cycles deposit an excess of the co-reactant's metal, off the film's composition, with solid C favoured; the co-reactant by itself, from the clean face, goes on depositing its own metal", "400 to 550 °C": "the cycles deposit an excess of the co-reactant's metal, with solid C favoured; the co-reactant by itself, from the clean face, goes on depositing its own metal", "575 to 600 °C": "unlimited growth, off the film's composition, with solid C favoured; the co-reactant by itself, from the clean face, goes on depositing its own metal; the precursor by itself deposits more if its residues can form Ni3C (which is unstable to its elements at 300 °C, and so stands for an impure film)", "625 °C": "the cycles deposit an excess of the co-reactant's metal, off the film's composition, with solid C favoured; the co-reactant by itself, from the clean face, goes on depositing its own metal; the precursor by itself deposits more if its residues can form Ni3C (which is unstable to its elements at 300 °C, and so stands for an impure film)", "650 °C": "the cycles deposit an excess of the co-reactant's metal, off the film's composition, with solid C favoured; a dose converts or removes nearly all of the main solid within reach, so the amounts may depend on that assumed depth; the co-reactant by itself, from the clean face, goes on depositing its own metal; the precursor by itself deposits more if its residues can form Ni3C (which is unstable to its elements at 300 °C, and so stands for an impure film)"}, "°C": [100, 150, 200, 250, 300, 350, 400], "Ni in a cycle": [0.0072, 0, 0.051, 0.78, 0.056], "Al in a cycle": [3.1, 81, 2600, 29000, 140000, 470000, 1000000], "Ni from the precursor alone, with no sink for its carbon": [-0.0068, 0.0095, 0.019, 0, 0.029, 0.019, 0], "Ni from the precursor alone, if its residues can form solids, and its carbon graphite, with no barrier": [-0.0068, 0.0095, 0.019, 0, 0.03, 0.098, 0.58], "atoms from AlH(CH3)2 alone, in one dose after a long exposure of the clean face": [3.1, 140, 2600, 29000, 140000, 470000, 1000000], "still_changing_in_the_last_cycle": "50 and 125 °C", "C left in broken ligands by its first dose": [9.8, 9.6, 8.1, 4.7, 2.6, 2.3, 3.6], "at_75_°C_where_the_cycles_give_no_growth": {"left_on_each_nm2": {"Al*": 11, "AlH2(CH3)*": 8.2, "H*": 7.9, "CH2*": 3.1}, "most_limiting_step": "None was confirmed. Making 2 H* → H2* ten times faster both ways raises the growth a few cycles later from 0.03 to 0.079, the most of 26 tried that pile up no residue, but that gain fades. Over the last 20 of 200 more cycles the mean growth is 0.00062 with that haste, and 0.014 without. No other step was followed so long."}}, "optB88-vdW": {"outcomes": {"50 °C": "growth, off the film's composition, with solid AlN favoured; the co-reactant by itself, from the clean face, goes on depositing its own metal", "75 °C": "growth, off the film's composition, with solid C favoured; the co-reactant by itself, from the clean face, goes on depositing its own metal", "100 to 175 °C": "the cycles deposit an excess of the co-reactant's metal, with solid C favoured; the co-reactant by itself, from the clean face, goes on depositing its own metal", "200 to 400 °C": "the cycles deposit an excess of the co-reactant's metal, off the film's composition, with solid C favoured; the co-reactant by itself, from the clean face, goes on depositing its own metal", "425 to 450 °C": "the cycles deposit an excess of the co-reactant's metal, with solid C favoured; the co-reactant by itself, from the clean face, goes on depositing its own metal", "475 °C": "the cycles deposit an excess of the co-reactant's metal, off the film's composition, with solid C favoured; the co-reactant by itself, from the clean face, goes on depositing its own metal", "500 to 525 °C": "the cycles deposit an excess of the co-reactant's metal, off the film's composition, with solid C favoured; the co-reactant by itself, from the clean face, goes on depositing its own metal; the precursor by itself deposits more if its residues can form Ni3C (which is unstable to its elements at 300 °C, and so stands for an impure film)", "550 to 575 °C": "the cycles deposit an excess of the co-reactant's metal, off the film's composition, with solid C favoured; a dose converts or removes nearly all of the main solid within reach, so the amounts may depend on that assumed depth; the co-reactant by itself, from the clean face, goes on depositing its own metal; the precursor by itself deposits more if its residues can form Ni3C (which is unstable to its elements at 300 °C, and so stands for an impure film)", "600 to 625 °C": "the cycles deposit an excess of the co-reactant's metal, off the film's composition, with solid C favoured; a dose converts or removes nearly all of the main solid within reach, so the amounts may depend on that assumed depth; the co-reactant by itself, from the clean face, goes on depositing its own metal", "650 °C": "unlimited growth, off the film's composition, with solid C favoured; a dose converts or removes nearly all of the main solid within reach, so the amounts may depend on that assumed depth; the co-reactant by itself, from the clean face, goes on depositing its own metal"}, "°C": [100, 150, 200, 250, 300, 350, 400], "Ni in a cycle": [0.025, 0, 2.3, 2.6, 2.2, 2.0, 0.17], "Al in a cycle": [6.8, 68, 5000, 48000, 140000, 260000, 350000], "Ni from the precursor alone, with no sink for its carbon": [0, -0.019, 0.011, 0.021, 0, 0, 0], "Ni from the precursor alone, if its residues can form solids, and its carbon graphite, with no barrier": [0, -0.019, 0.011, 0.024, 0.072, 0.29, 2.1], "atoms from AlH(CH3)2 alone, in one dose after a long exposure of the clean face": [100, 1300, 9800, 48000, 140000, 260000, 350000], "still_changing_in_the_last_cycle": "50 to 100 °C", "C left in broken ligands by its first dose": [7.5, 4.5, 4.2, 3.2, 0.94, 1.1, 2.8]}, "RPBE": {"outcomes": {"50 °C": "growth, off the film's composition; a dose converts or removes nearly all of the main solid within reach, so the amounts may depend on that assumed depth; the co-reactant by itself, from the clean face, goes on depositing its own metal", "75 °C": "the cycles deposit an excess of the co-reactant's metal, off the film's composition; a dose converts or removes nearly all of the main solid within reach, so the amounts may depend on that assumed depth", "100 to 125 °C": "self-limited growth, off the film's composition; a dose converts or removes nearly all of the main solid within reach, so the amounts may depend on that assumed depth", "150 °C": "growth, off the film's composition; a dose converts or removes nearly all of the main solid within reach, so the amounts may depend on that assumed depth; the co-reactant by itself, from the clean face, goes on depositing its own metal", "175 °C": "growth, off the film's composition, with solid C favoured; a dose converts or removes nearly all of the main solid within reach, so the amounts may depend on that assumed depth; the co-reactant by itself, from the clean face, goes on depositing its own metal", "200 to 275 °C": "the cycles deposit an excess of the co-reactant's metal, off the film's composition, with solid C favoured; a dose converts or removes nearly all of the main solid within reach, so the amounts may depend on that assumed depth; the co-reactant by itself, from the clean face, goes on depositing its own metal", "300 °C": "unlimited growth, off the film's composition, with solid C favoured; a dose converts or removes nearly all of the main solid within reach, so the amounts may depend on that assumed depth; the co-reactant by itself, from the clean face, goes on depositing its own metal", "325 °C": "the cycles deposit an excess of the co-reactant's metal, off the film's composition, with solid C favoured; a dose converts or removes nearly all of the main solid within reach, so the amounts may depend on that assumed depth; the co-reactant by itself, from the clean face, goes on depositing its own metal", "350 to 425 °C": "unlimited growth, off the film's composition, with solid C favoured; a dose converts or removes nearly all of the main solid within reach, so the amounts may depend on that assumed depth; the co-reactant by itself, from the clean face, goes on depositing its own metal", "450 to 650 °C": "the cycles deposit an excess of the co-reactant's metal, off the film's composition, with solid C favoured; a dose converts or removes nearly all of the main solid within reach, so the amounts may depend on that assumed depth; the co-reactant by itself, from the clean face, goes on depositing its own metal"}, "°C": [100, 150, 200, 250, 300, 350, 400], "Ni in a cycle": [14, 14, 18, 26, 31, 31, 32], "Al in a cycle": [31, 22, 58, 780, 6200, 31000, 64000], "Ni from the precursor alone, with no sink for its carbon": [0, 0.0077, 0, 0, 0, 0.0055, 0], "Ni from the precursor alone, if its residues can form solids, and its carbon graphite, with no barrier": [0, 0.0077, 0, 0, 0, 0.0055, 0], "atoms from AlH(CH3)2 alone, in one dose after a long exposure of the clean face": [0.091, 3.8, 65, 790, 6200, 31000, 64000], "still_changing_in_the_last_cycle": "150 °C", "C left in broken ligands by its first dose": [0, 0, 0, 0, 0, 0, 0]}, "rev-vdW-DF2, if every adsorbate crowds every other": {"50 °C": "self-limited growth, off the film's composition", "75 °C": "self-limited growth, off the film's composition, with solid C favoured", "100 to 250 °C": "no growth of NiAl, with solid C favoured; the co-reactant by itself, from the clean face, goes on depositing its own metal", "275 to 500 °C": "the cycles deposit an excess of the co-reactant's metal, off the film's composition, with solid C favoured; a dose converts or removes nearly all of the main solid within reach, so the amounts may depend on that assumed depth; the co-reactant by itself, from the clean face, goes on depositing its own metal", "525 °C": "unlimited growth, off the film's composition, with solid C favoured; a dose converts or removes nearly all of the main solid within reach, so the amounts may depend on that assumed depth; the co-reactant by itself, from the clean face, goes on depositing its own metal", "550 °C": "the cycles deposit an excess of the co-reactant's metal, off the film's composition, with solid C favoured; a dose converts or removes nearly all of the main solid within reach, so the amounts may depend on that assumed depth; the co-reactant by itself, from the clean face, goes on depositing its own metal; the precursor by itself deposits more if its residues can form Ni3C (which is unstable to its elements at 300 °C, and so stands for an impure film)", "575 to 650 °C": "the cycles deposit an excess of the co-reactant's metal, off the film's composition, with solid C favoured; a dose converts or removes nearly all of the main solid within reach, so the amounts may depend on that assumed depth; the co-reactant by itself, from the clean face, goes on depositing its own metal"}, "rev-vdW-DF2, if a metal atom can join or leave the film with one halogen, as at a kink": {"50 °C": "growth, off the film's composition, with solid C favoured; the co-reactant by itself, from the clean face, goes on depositing its own metal", "75 to 150 °C": "the cycles deposit an excess of the co-reactant's metal, with solid C favoured; the co-reactant by itself, from the clean face, goes on depositing its own metal", "175 to 350 °C": "the cycles deposit an excess of the co-reactant's metal, off the film's composition, with solid C favoured; the co-reactant by itself, from the clean face, goes on depositing its own metal", "375 to 425 °C": "the cycles deposit an excess of the co-reactant's metal, with solid C favoured; the co-reactant by itself, from the clean face, goes on depositing its own metal", "450 to 500 °C": "the cycles deposit an excess of the co-reactant's metal, off the film's composition, with solid C favoured; the co-reactant by itself, from the clean face, goes on depositing its own metal", "525 to 600 °C": "the cycles deposit an excess of the co-reactant's metal, off the film's composition, with solid C favoured; a dose converts or removes nearly all of the main solid within reach, so the amounts may depend on that assumed depth; the co-reactant by itself, from the clean face, goes on depositing its own metal; the precursor by itself deposits more if its residues can form Ni3C (which is unstable to its elements at 300 °C, and so stands for an impure film)", "625 to 650 °C": "unlimited growth, off the film's composition, with solid C favoured; a dose converts or removes nearly all of the main solid within reach, so the amounts may depend on that assumed depth; the co-reactant by itself, from the clean face, goes on depositing its own metal; the precursor by itself deposits more if its residues can form Ni3C (which is unstable to its elements at 300 °C, and so stands for an impure film)"}}, "one_simulated_cycle": {"about": "Cycle 100 of rev-vdW-DF2's simulation at 50 °C, on each nm². Only the largest amounts are given.", "doses": [{"dose": "Ni(tmeda)Cl2", "gases_given_off_less_taken_up": {"H2(g)": 1.4, "Ni(tmeda)Cl2(g)": -0.37, "Al(CH3)2Cl(g)": 0.35, "Al(CH3)3(g)": 0.31, "tmeda(g)": 0.16, "CH3N(CH3)CH2CHNCH3(g)": 0.012, "CH3NCH2(g)": 0.0058}, "left_after_its_purge": {"Al*": 12, "H*": 6.7, "CH2*": 6.2, "AlH2(CH3)*": 4.8, "Al(CH3)*": 1.3, "CH3N(CH2)CH2CH2N(CH3)CH3*": 0.41}, "change_in_solids": {"Al(s)": -0.64, "NiAl3(s)": 0.16}}, {"dose": "AlH(CH3)2", "gases_given_off_less_taken_up": {"AlH(CH3)2(g)": -48, "Al(CH3)3(g)": 34, "H2(g)": 25, "[AlH(CH3)2]2(g)": -2.2, "Al(CH3)2Cl(g)": 0.39, "tmeda(g)": 0.18, "[AlH(CH3)2]3(g)": -0.029}, "left_after_its_purge": {"Al*": 12, "H*": 7.1, "AlH2(CH3)*": 6.3, "CH2*": 6.2, "CH3*": 0.92, "Al(CH3)*": 0.72}, "change_in_solids": {"Al(s)": 17, "NiAl3(s)": 0.2}}]}, "simulated_window_up_to_400_°C": {"rev-vdW-DF2": "none", "r²SCAN+rVV10": "none", "optB88-vdW": "none", "RPBE": "none", "agreement": "No functional has one.", "rev-vdW-DF2, if every adsorbate crowds every other": "none", "rev-vdW-DF2, if the steps whose tops weren't found have no barrier": "none", "rev-vdW-DF2, if a metal atom can join or leave the film with one halogen, as at a kink": "none", "self-limited growth, without the window's other conditions": {"rev-vdW-DF2": "none", "r²SCAN+rVV10": "none", "optB88-vdW": "none", "RPBE": "100 to 125 °C"}}}